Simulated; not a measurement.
{"formula": "PtGeS", "space_group": "P2_13", "property": "band gap under pressure", "method": {"name": "r²SCAN, from cells of slightly less and more volume with the shape and atoms relaxed, at 0 K", "program": "dft", "known_error": "In our tests of r²SCAN on nine mostly stiff crystals without moments, the gap's dE/d ln V was on average 1.0 eV from the measured one and its dE/dP 7 meV per GPa, though a soft crystal's error per GPa can be many times that."}, "notes": ["The slopes leave out spin–orbit coupling, which can change them.", "The remaining notes are on the crystal's structure and ground state.", "The gap in r²SCAN is typically 20 to 30% too narrow, by our tests."], "values": {"gap_slope_with_pressure_meV_per_GPa": 15.2, "gap_slope_with_log_volume_eV": -2.23, "least_direct_gap_slope_with_log_volume_eV": -1.94, "hydrostatic_bulk_modulus_GPa": 147}, "structure": {"cell": {"a": 5.901}, "sites": [["Pt", "4a", 0.2508, 0.2508, 0.2508], ["Ge", "4a", 0.8636, 0.8636, 0.8636], ["S", "4a", 0.6357, 0.6357, 0.6357]], "relaxed_in": "r²SCAN", "starting_structure": "a guess, made by putting other elements into another crystal's structure, and relaxing or resizing it with learned potentials"}, "ground_state": {"method": "r²SCAN", "program": "dft", "energy_above_hull_meV_per_atom": 18, "band_gap_eV": 1.21, "band_gap_with_spin_orbit_eV": 1.2, "magnetic_order": "none"}, "notes_on_the_results": {"notes": ["With 2% less and more volume (steps of 0.02 in ln V), and the shape and atoms relaxed, the pressure changes by +3.09 and −2.80 GPa, which is a bulk modulus of 147 GPa.", "The r²SCAN gap changes by +45 meV when squeezed and by −44 meV when stretched, so dE/d ln V is −2.23 eV and dE/dP is 15.2 meV per GPa.", "The least direct gap changes by +39 meV when squeezed and by −39 meV when stretched, so its dE/d ln V is −1.94 eV and its dE/dP is 13.2 meV per GPa.", "The remaining notes are on the crystal's structure and ground state.", "The crystal lies 18 meV per atom above another structure of this formula, one from the Materials Project in space group Pca2_1."]}, "run_times": {"this_property": ["r²SCAN relaxation in a fixed cell, 3 runs (12 atoms, 250 k-points): from 8 s (4 steps) to 11 s (3 steps) on 16 vCPUs (AMD EPYC), summing to 28 s.", "r²SCAN single point with band energies, 3 runs (12 atoms, 54 k-points, bands at 33 k-points): 12 to 18 s each on 4 vCPUs (AMD EPYC), summing to 44 s.", "Together these used 10 vCPU-minutes."]}}